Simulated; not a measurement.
{"material": "amorphous SiO₂/largely crystalline HfO₂ with an oxide layer of 50% Sn and 50% Zr", "family": "dipole layers between amorphous silica and largely crystalline hafnia", "design": {"dopant": "Zr", "codopant": "Sn", "share": 50}, "added_cations_1e14_per_cm2": {"Sn": 3.63, "Zr": 3.63}, "method": "Learned potentials made this structure. NEP89 quenched the two films, and PET-MAD relaxed them, and then, with every mass set to 25 u, melted the middle of the stack at 5000 K, held it at 3200 K for 4.5 ps, cooled it to 1400 K in 9 ps and then to 100 K, and relaxed it. r²SCAN at 500 eV (PAW, Γ point, dipole correction) then relaxed it for up to 12 steps, towards 0.12 eV/Å. Atoms tagged 0 stayed where the potentials put them, and those tagged 2 moved as one body. The undoped stacks' and crystalline oxides' values were calculated beforehand in the DFT code, with the same PAW files. A threshold shift is the vacuum step of a blank, which is the same stack with a layer of HfO₂, less this stack's.", "check_against_measurements": "This method missed its check: for six elements, differences between mean shifts were 0.32 V off, where 0.25 was allowed and predicting no change gives 0.44. That supports a large change's direction, and not its size. The other quantities are unchecked. No measured shift was compared for Sn. No measured shift was compared for Zr.", "limits": "There is no silicon channel, gate metal or fixed charge, and the layer was put at the interface by hand. The potentials have no explicit long-range electrostatics. PET-MAD's energies favour large dipoles more than r²SCAN's do, so it probably exaggerates differences between layers. The slab's free faces can set its gap. The melt's height is fixed by an assumed volume for each oxide, which the added thickness mostly repeats.", "note": "This is one small glass. Its step scatters from glass to glass by 0.6 to 1.2 V, depending on the layer, so only the mean of many is a prediction. A state's shares are as the DFT code divides it among the atoms, and another division would give other shares.", "zero_of_the_shifts": "The blank only adds HfO₂ to HfO₂, which should shift nothing, yet its vacuum step lies 0.26 ± 0.05 V from that of the stack with no layer, for an unknown cause. So the zero of these shifts is unsure by about that much, and those from the blank were mostly more negative than the measured ones. This layer's mean shift is negative from the blank and positive from the stack with no layer, so the calculation doesn't show which way it moves a threshold.", "threshold_shift_of_all_cells_V": {"mean": -0.092, "standard_error": 0.066, "cells": 121, "mean_from_the_stack_with_no_layer": 0.193}, "r2SCAN": {"vacuum_step_hafnia_less_silica_eV": -2.244, "slab_gap_eV": 2.162, "highest_filled_state_shares": {"O": 0.97, "Si": 0.02, "Hf": 0.0, "Sn": 0.0, "Zr": 0.01}, "lowest_empty_state_shares": {"O": 0.51, "Si": 0.02, "Hf": 0.03, "Sn": 0.43, "Zr": 0.0}, "threshold_shift_V": 0.453, "largest_force_left_eV_per_angstrom": 0.435, "dopants": {"Sn": {"effective_coordination_number": 4.82, "oxygen_bond_angstrom": 2.031, "share_of_its_oxygens_on_Si": 0.2, "share_of_its_oxygens_on_Hf": 0.7}, "Zr": {"effective_coordination_number": 5.6, "oxygen_bond_angstrom": 2.1, "share_of_its_oxygens_on_Si": 0.35, "share_of_its_oxygens_on_Hf": 0.5}}, "Si_O_Si_bridges": 41, "oxygens_on_one_Si": 14, "O_O_bonds": 0}, "structure_from_the_learned_potentials": {"cell_angstrom": [10.5, 10.5, 29.0], "elements": "O O Si O Si O Si O O O O Si O Si O O Si O O O O O O Si O O O O Si O O O Si Si Si O O Si O O Si O Si O O Si Si O O Si O Si Si O Si Si O O O O O O O O O O O Si O O Si Si Hf O O Hf O Hf Hf O O O O O O Hf O Hf O O O O O Hf Hf O Hf Hf O O Hf Hf O O Hf Hf Hf O O Hf O Hf O O O O O O Hf Hf O O O Hf O Hf O O O O O O O O O O O O Hf O O O Hf Hf O O O O O O Sn O Zr O O Sn O O Sn Zr O Zr Sn O O O O Zr", "tags": "111000110001001010101111110011110111101001001100010100001011100110110101222222112212222211212222122111211211212111222212121211211121111121121121111111111111111111111111", "positions_angstrom": [[7.186, 2.788, 10.261], [4.916, 3.941, 9.514], [10.388, 5.32, 11.824], [10.055, 2.446, 8.899], [4.059, 4.326, 5.949], [10.076, 6.903, 7.74], [2.185, 6.682, 10.704], [8.733, 2.407, 12.336], [9.13, 8.247, 5.862], [6.52, 6.773, 7.704], [8.006, 0.011, 5.794], [4.338, 8.718, 10.427], [5.602, 4.932, 5.883], [1.937, 6.441, 5.641], [1.2, 7.465, 9.68], [5.473, 0.71, 6.531], [7.71, 6.684, 11.039], [7.048, 4.171, 7.936], [9.15, 6.334, 11.671], [9.766, 10.467, 7.647], [8.824, 0.689, 10.21], [8.016, 7.706, 9.771], [5.496, 7.866, 9.722], [3.267, 0.644, 9.371], [4.324, 1.454, 10.26], [8.168, 10.4, 16.647], [3.003, 5.303, 5.103], [2.064, 6.485, 7.266], [7.893, 1.633, 11.197], [10.164, 4.419, 13.143], [2.137, 3.245, 9.346], [1.336, 0.411, 15.604], [3.913, 1.186, 6.375], [0.982, 9.799, 14.437], [6.545, 4.064, 9.526], [6.808, 0.724, 11.901], [2.971, 5.574, 9.853], [9.46, 9.825, 6.157], [6.8, 7.398, 12.172], [7.665, 1.368, 7.988], [1.809, 9.397, 5.898], [2.129, 8.647, 14.485], [6.841, 5.403, 6.88], [6.835, 9.361, 7.907], [9.722, 1.222, 18.182], [0.629, 3.048, 9.992], [6.793, 7.977, 8.762], [0.389, 10.054, 5.373], [3.007, 0.001, 5.666], [5.38, 0.729, 15.452], [3.948, 2.685, 5.657], [3.399, 4.264, 9.031], [1.074, 7.456, 8.101], [0.328, 6.162, 5.336], [9.141, 1.09, 8.663], [9.542, 6.713, 6.214], [2.705, 1.217, 18.033], [3.537, 4.511, 7.43], [3.796, 9.606, 9.189], [9.944, 3.799, 17.85], [7.0, 5.37, 10.382], [3.166, 1.264, 7.821], [1.465, 8.93, 7.461], [0.01, 4.479, 10.43], [3.29, 7.732, 11.182], [2.218, 7.992, 5.136], [2.877, 1.328, 12.679], [8.989, 3.378, 13.605], [8.254, 5.712, 6.101], [1.931, 0.366, 10.311], [6.946, 0.243, 7.037], [1.577, 0.906, 11.852], [9.85, 8.87, 23.46], [2.847, 2.373, 21.891], [8.096, 4.777, 23.886], [8.099, 0.962, 22.371], [9.845, 2.375, 21.888], [4.598, 0.962, 22.374], [4.429, 5.189, 18.048], [8.107, 1.179, 20.291], [2.847, 7.62, 21.875], [1.098, 10.014, 23.892], [0.986, 6.424, 20.206], [8.102, 10.019, 23.892], [9.849, 5.093, 22.072], [6.349, 8.871, 23.464], [6.347, 10.347, 22.082], [1.1, 6.208, 22.354], [4.759, 3.745, 19.502], [4.617, 6.787, 20.219], [4.595, 10.018, 23.897], [0.96, 8.952, 20.044], [9.854, 7.621, 21.872], [2.849, 3.626, 23.473], [6.348, 3.629, 23.468], [8.096, 2.333, 23.844], [2.79, 2.588, 19.588], [9.847, 3.627, 23.47], [9.85, 10.347, 22.076], [4.642, 7.388, 14.505], [4.635, 0.132, 18.458], [9.875, 2.581, 19.675], [4.6, 2.331, 23.848], [6.811, 1.558, 15.328], [6.531, 7.528, 19.682], [1.099, 0.962, 22.37], [1.079, 5.169, 18.15], [8.046, 3.666, 19.605], [1.098, 7.572, 23.83], [9.816, 7.734, 19.722], [1.099, 4.771, 23.888], [2.718, 7.512, 15.997], [7.061, 8.446, 14.96], [1.885, 8.606, 17.396], [6.348, 5.094, 22.066], [8.101, 7.578, 23.826], [6.344, 2.373, 21.888], [2.85, 5.091, 22.074], [2.695, 7.718, 19.832], [8.099, 6.211, 22.352], [4.445, 2.06, 15.769], [4.6, 4.775, 23.888], [8.197, 6.349, 20.176], [2.848, 8.869, 23.462], [1.097, 3.735, 19.802], [1.176, 10.183, 18.461], [1.094, 2.328, 23.845], [8.226, 8.89, 20.254], [3.229, 9.531, 19.284], [5.924, 9.479, 19.391], [6.35, 7.624, 21.874], [1.109, 1.2, 20.138], [7.663, 4.206, 14.024], [2.797, 6.197, 18.575], [6.346, 5.779, 18.435], [1.311, 6.121, 11.939], [4.602, 7.577, 23.826], [9.912, 6.422, 18.082], [7.892, 10.183, 18.742], [2.848, 10.345, 22.079], [1.657, 5.898, 16.302], [4.558, 1.343, 20.204], [4.599, 6.21, 22.353], [8.568, 1.925, 16.501], [7.966, 6.332, 16.212], [10.106, 9.05, 14.934], [7.438, 3.577, 16.805], [5.15, 0.036, 14.013], [0.721, 2.218, 11.382], [6.48, 1.312, 18.262], [2.284, 2.293, 15.814], [0.786, 10.404, 12.892], [4.865, 1.328, 12.217], [4.823, 9.556, 11.718], [4.515, 7.224, 17.145], [6.387, 2.556, 19.834], [5.218, 2.968, 13.254], [5.058, 10.13, 16.574], [6.066, 6.91, 15.95], [8.251, 5.13, 17.964], [7.408, 8.191, 17.898], [8.749, 8.485, 16.245], [6.064, 3.48, 14.972], [5.17, 4.96, 16.02], [9.5, 2.488, 14.886], [2.798, 3.817, 17.886], [9.813, 9.156, 18.145], [5.729, 8.598, 13.344]]}, "structure_after_r2SCAN": {"cell_angstrom": [10.5, 10.5, 29.0], "elements": "O O Si O Si O Si O O O O Si O Si O O Si O O O O O O Si O O O O Si O O O Si Si Si O O Si O O Si O Si O O Si Si O O Si O Si Si O Si Si O O O O O O O O O O O Si O O Si Si Hf O O Hf O Hf Hf O O O O O O Hf O Hf O O O O O Hf Hf O Hf Hf O O Hf Hf O O Hf Hf Hf O O Hf O Hf O O O O O O Hf Hf O O O Hf O Hf O O O O O O O O O O O O Hf O O O Hf Hf O O O O O O Sn O Zr O O Sn O O Sn Zr O Zr Sn O O O O Zr", "tags": "111000110001001010101111110011110111101001001100010100001011100110110101222222112212222211212222122111211211212111222212121211211121111121121121111111111111111111111111", "positions_angstrom": [[7.079, 2.697, 10.331], [4.942, 3.992, 9.554], [10.5, 5.394, 11.703], [10.055, 2.446, 8.899], [4.059, 4.326, 5.949], [10.076, 6.903, 7.74], [2.251, 6.753, 10.661], [8.838, 2.382, 12.253], [9.13, 8.247, 5.862], [6.52, 6.773, 7.704], [8.006, 0.011, 5.794], [4.35, 8.749, 10.372], [5.602, 4.932, 5.883], [1.937, 6.441, 5.641], [1.211, 7.506, 9.681], [5.473, 0.71, 6.531], [7.803, 6.673, 10.988], [7.048, 4.171, 7.936], [9.235, 6.38, 11.671], [9.766, 10.467, 7.647], [8.842, 0.648, 10.198], [8.054, 7.689, 9.722], [5.516, 7.865, 9.739], [3.315, 0.629, 9.301], [4.426, 1.457, 10.106], [8.338, 10.568, 16.436], [3.003, 5.303, 5.103], [2.064, 6.485, 7.266], [7.942, 1.574, 11.195], [10.414, 4.398, 12.973], [2.167, 3.322, 9.285], [1.423, 0.925, 15.405], [3.913, 1.186, 6.375], [1.169, 10.182, 14.268], [6.571, 4.041, 9.53], [6.934, 0.608, 11.993], [3.048, 5.655, 9.825], [9.46, 9.825, 6.157], [6.914, 7.474, 12.093], [7.665, 1.368, 7.988], [1.809, 9.397, 5.898], [2.445, 9.223, 14.351], [6.841, 5.403, 6.88], [6.835, 9.361, 7.907], [9.939, 1.508, 17.895], [0.652, 3.166, 9.878], [6.793, 7.977, 8.762], [0.389, 10.054, 5.373], [3.007, 0.001, 5.666], [5.485, 0.962, 15.212], [3.948, 2.685, 5.657], [3.442, 4.325, 9.019], [1.074, 7.456, 8.101], [0.328, 6.162, 5.336], [9.141, 1.09, 8.663], [9.542, 6.713, 6.214], [2.91, 1.384, 17.791], [3.537, 4.511, 7.43], [3.776, 9.579, 9.12], [10.103, 4.136, 17.592], [7.119, 5.311, 10.404], [3.166, 1.264, 7.821], [1.465, 8.93, 7.461], [0.046, 4.621, 10.267], [3.313, 7.82, 11.186], [2.218, 7.992, 5.136], [3.007, 1.57, 12.546], [9.192, 3.439, 13.412], [8.254, 5.712, 6.101], [1.998, 0.473, 10.269], [6.946, 0.243, 7.037], [1.689, 1.145, 11.73], [10.051, 9.072, 23.126], [3.048, 2.575, 21.557], [8.296, 4.979, 23.552], [8.3, 1.165, 22.037], [10.046, 2.577, 21.554], [4.798, 1.165, 22.04], [4.662, 5.325, 17.516], [8.327, 1.394, 19.96], [3.048, 7.822, 21.54], [1.299, 10.217, 23.558], [1.163, 6.607, 19.784], [8.302, 10.221, 23.558], [10.05, 5.295, 21.738], [6.55, 9.074, 23.13], [6.548, 10.549, 21.748], [1.301, 6.41, 22.02], [4.812, 3.813, 18.932], [4.809, 7.041, 19.93], [4.796, 10.22, 23.563], [1.173, 9.109, 19.832], [10.054, 7.823, 21.538], [3.05, 3.828, 23.138], [6.549, 3.831, 23.133], [8.297, 2.535, 23.509], [2.926, 2.79, 19.417], [10.048, 3.829, 23.136], [10.051, 10.549, 21.742], [4.886, 7.893, 14.338], [4.846, 0.273, 18.274], [10.036, 2.853, 19.365], [4.801, 2.533, 23.514], [6.893, 1.784, 15.098], [6.707, 7.694, 19.388], [1.299, 1.164, 22.036], [1.212, 5.491, 17.705], [8.189, 3.86, 19.239], [1.299, 7.774, 23.496], [10.011, 7.911, 19.419], [1.3, 4.973, 23.554], [3.023, 7.882, 15.673], [7.384, 8.773, 14.72], [2.163, 8.774, 17.237], [6.549, 5.296, 21.732], [8.302, 7.78, 23.491], [6.544, 2.576, 21.553], [3.051, 5.293, 21.74], [2.933, 7.816, 19.459], [8.3, 6.414, 22.018], [4.532, 2.309, 15.516], [4.801, 4.977, 23.554], [8.406, 6.513, 19.786], [3.049, 9.071, 23.128], [1.347, 3.946, 19.397], [1.348, 10.325, 18.314], [1.295, 2.53, 23.51], [8.405, 9.041, 19.949], [3.452, 9.703, 19.101], [6.171, 9.657, 19.102], [6.551, 7.826, 21.539], [1.336, 1.409, 19.842], [7.936, 4.413, 13.704], [3.056, 6.064, 18.371], [6.458, 5.916, 18.143], [1.405, 6.18, 11.906], [4.803, 7.78, 23.491], [10.069, 6.769, 17.609], [8.102, 10.391, 18.5], [3.049, 10.548, 21.744], [1.926, 6.294, 15.96], [4.776, 1.546, 19.915], [4.8, 6.412, 22.019], [8.614, 2.08, 16.31], [8.11, 6.521, 15.851], [10.413, 9.366, 14.87], [7.541, 3.836, 16.48], [5.148, 0.288, 13.82], [0.793, 2.408, 11.299], [6.697, 1.526, 17.943], [2.66, 2.28, 15.975], [0.846, 10.712, 12.779], [4.971, 1.507, 12.012], [4.861, 9.697, 11.575], [4.686, 7.42, 16.934], [6.545, 2.775, 19.498], [5.409, 3.172, 13.004], [5.131, 10.378, 16.34], [6.28, 7.308, 15.696], [8.403, 5.392, 17.61], [7.548, 8.309, 17.56], [9.004, 8.626, 16.032], [6.337, 3.785, 14.616], [5.348, 5.279, 15.551], [9.634, 2.614, 14.754], [2.696, 3.906, 17.067], [10.015, 9.402, 17.922], [6.092, 8.997, 13.053]]}, "run_times": ["melt and quench of 2 cells with the learned potential PET-MAD, 64 runs (168 atoms): 2,034 to 7,077 s each on 4 vCPUs (AMD EPYC, Intel Xeon).", "r²SCAN relaxation, 127 runs (168 atoms): 129 to 1,223 s each on 16 vCPUs (AMD EPYC, Intel Xeon).", "HSE06 single point, 4 runs (168 atoms): 592 to 696 s each on 16 vCPUs (AMD EPYC, Intel Xeon)."]}